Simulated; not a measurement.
{"formula": "Na2NpI6", "space_group": "R-3", "property": "magnetic ground state among collinear orders", "method": {"name": "r²SCAN+rVV10", "program": "dft", "known_error": "On compounds of Ce, Yb and the actinides in our tests, it told rightly whether a magnet has a net moment or is an antiferromagnet in 29 of 41, and gave moments to 30 of 43 that have no magnetic order."}, "notes": ["The moments are spins alone, and a site's is that within a sphere whose radius is about 0.4 of its atom's shortest bond.", "The values with spin–orbit coupling rest on a further run, with no atom moved and the spins started along c. All the others leave it out. A small change in an actinide's spin doesn't show that the coupling matters little.", "A partly filled 5f shell has several states in r²SCAN, and a calculation can end in one that is up to 0.1 eV per atom above the lowest, with another gap and another ranking of the magnetic orders.", "The moments on neptunium are the spins alone, without the orbital moment, which opposes the spin and is usually as large or larger. The real moments on neptunium, and their order, may be quite different, or they may vanish.", "r²SCAN puts the filled 5f levels of neptunium too high and the empty ones too low, so the real gap may be much wider than r²SCAN's, as it was by 1.5 to 2 eV in our tests of three dioxides.", "With spin–orbit coupling a gap in r²SCAN+rVV10 is usually too narrow, so it needn't be nearer the real one than the gap without."], "caution": "Some of these results are doubtful; see the notes after them.", "values": {"magnetic_order": "antiferromagnetic", "kind_of_order_is_decided_in_this_method": true, "net_moment_μB_per_formula_unit": 0.0, "site_moments_μB": {"Np": [3.16, -3.16], "I": [0.04, -0.04]}, "with_spin_orbit": {"sizes_of_spin_moments_μB": {"Np": 3.0}}, "without_it_on_the_same_k_points": {"sizes_of_spin_moments_μB": {"Np": 3.16}}, "list_of_orders": [{"order": "the ground state's order (spins opposed in 2/3 of the Np–Np pairs at 7.69 Å and 2/3 at 8.21 Å)", "energy_meV_per_magnetic_atom": -0.9}, {"order": "spins opposed in none of the Np–Np pairs at 7.69 Å and all at 8.21 Å", "energy_meV_per_magnetic_atom": -0.7}, {"order": "spins opposed in 2/3 of the Np–Np pairs at 7.69 Å and 1/3 at 8.21 Å", "energy_meV_per_magnetic_atom": -0.5}, {"order": "parallel spins", "energy_meV_per_magnetic_atom": 0}]}, "structure": {"cell": {"a": 7.695, "c": 20.71}, "sites": [["Na", "6c", 0, 0, 0.3305], ["Np", "3a", 0, 0, 0], ["I", "18f", -0.0064, 0.3128, 0.9146]], "relaxed_in": "r²SCAN+rVV10", "starting_structure": "a calculated one, made by putting other elements into a structure from the Materials Project or the Crystallography Open Database and relaxing it with the learned potential PET-OMat"}, "ground_state": {"method": "r²SCAN+rVV10", "program": "dft", "energy_above_hull_meV_per_atom": 0}, "notes_on_the_results": {"notes": ["By their coarse meshes of k-points, the list's energies can be several meV off.", "Spins are opposed in 2/3 of the Np–Np pairs at 7.69 Å and in 2/3 at 8.21 Å. The spins form alternating (012) layers, 5.6 Å apart. With its spins parallel, the net moment is 3.00 μB per formula unit, which counts the spin outside the spheres too. The spins lie 7.7 Å or more apart and hardly couple, so they would be paramagnetic at all but the lowest temperatures.", "This is the lowest state found from four collinear starts. The list's distances and energies, per Np, are from rougher runs with fewer k-points, on the structure relaxed from parallel spins. With the full k-points, and relaxed only where that promised a gain, this state lies 0.7 meV per Np below parallel spins. Relaxing this order promised next to no gain, so its structure is the one to which the parallel start relaxed.", "The ground state's band edges weren't searched for again with spin–orbit coupling, so its gap with that may be too wide."]}}